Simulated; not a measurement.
{"formula": "SrCrF5", "space_group": "C2/c", "property": "lattice thermal conductivity", "of": {"temperature_K": 600}, "method": {"name": "the phonons' Boltzmann equation with three-phonon, four-phonon and isotope scattering but none by spins, and wave-like tunnelling between branches, on forces from r²SCAN+U", "program": "The DFT code, phono3py 4.13 and FourPhonon 1.3, with our own scripts for the force constants", "known_error": "In our tests near 300 K, some in PBEsol, crystals that were too anharmonic for this method or had imaginary modes came out at 0.3 to 4 times the measured value."}, "notes": ["The crystal is taken as perfectly ordered, and any mixing of its elements on one kind of site, as in a solid solution, would usually lower the conductivity, and greatly if their masses differ widely.", "The forces are those of the antiferromagnetic state that was calculated, at 0 K. Heat that the spins carry is left out, and so is their scattering of phonons. That scattering would lower the lattice's part, above all where the spins are disordered. In our test at 300 K, MnF₂, MnO and MnTe, and NiO and Fe₂O₃ with a U, came out at 0.7 to 1.4 times their measured conductivities, but Cr₂O₃ at 3.4 times.", "An element's sites are numbered in the order in which the structure lists them.", "Wavevectors q are in the reciprocal axes of the conventional cell.", "The remaining notes are on the crystal's structure and ground state.", "In our tests on five chlorides and bromides, the gap in r²SCAN with a U was up to 1.5 eV too narrow. We have tested no fluoride, whose gap may be several eV too narrow.", "r²SCAN+U can choose the wrong magnetic order, or give one to a crystal that really has none."], "caution": "Some of these results are doubtful; see the notes after them.", "values": {"conductivity_W_per_m_K": null}, "structure": {"cell": {"a": 9.304, "b": 6.719, "c": 7.722, "beta": 114.6}, "sites": [["Sr", "4e", 0, 0.4531, 0.25], ["Cr", "4a", 0, 0, 0], ["F", "4e", 0, 0.0628, 0.25], ["F", "8f", 0.0124, 0.282, 0.9723], ["F", "8f", 0.2209, 0.0203, 0.613]], "relaxed_in": "r²SCAN+U (U = 1 eV on Cr)", "starting_structure": "a calculated one from the Alexandria database"}, "ground_state": {"method": "r²SCAN+U", "program": "dft", "energy_above_hull_meV_per_atom": 25, "magnetic_order": "antiferromagnetic"}, "notes_on_the_results": {"notes": ["The conductivity isn't settled, since at 600 K the calculated widths of its phonons are on average 22.4% of their frequencies, counting none as over 100%, and we trust this perturbation theory only up to 8%. Without four-phonon scattering, whose calculated rates are unsure once they are so high, the mean width would be 8.1%. The fitted force constants give no imaginary phonon.", "The solution itself came to 0.96 W/(m K), as a mean over directions. That and the figures below may be far off, and count as no values. In our tests, crystals that were too anharmonic mostly came out at 0.4 to 0.9 times their measured conductivities, but CuI at 4 times. The force constants were fitted to the forces in 100 randomly displaced supercells, with Born charges found by perturbation theory with PBEsol+U, on the crystal as relaxed in that, with a U of 2.8 eV on Cr.", "By direction, the solution came to 1.05 W/(m K) along a, 0.72 along b and 1.12 along c.", "The heat capacity is 2.52 MJ/(m³ K). In displacements as large as classical thermal motion's, the cubic forces are 26% of the harmonic ones. The strongest bonds set that figure, which says little of a loosely held atom. Over all the modes, most of which carry little heat, the phonons' widths are on average 22.4% of their frequencies, and would be 8.1% without four-phonon scattering. Four-phonon collisions make 41% of the scattering of those that carry the heat.", "Half of the heat is carried by phonons below 118 cm⁻¹, and nine tenths below 398, in a spectrum that reaches 681. Half is carried by free paths of over 0.68 nm, in modes that hold 6.5% of the heat capacity. Half is carried by phonons that are faster than 2.7 km/s, and half by those that live longer than 0.27 ps. These medians follow whichever modes still carry the heat, so more scattering can raise them.", "By frequency, in steps of 100 cm⁻¹ from zero, the shares of the heat are 43, 24, 9, 15, 3 and 4%, with 2% above 600. By branch, counted from the lowest at each wavevector, the first 6 carry 16, 4, 2, 4, 7 and 8%, and the other 36 together 58%.", "These are the 8 modes with the largest shares of the heat on this mesh of 630 wavevectors, each with its number of equivalent wavevectors, its frequency, speed and lifetime, and their joint share: branch 1 at q = (0, 1/9, 1/7), ×4, 24 cm⁻¹, 6.4 km/s, 2.0 ps, 3.6%; branch 1 at q = (0, 0, 1/7), ×2, 22 cm⁻¹, 3.4 km/s, 6.7 ps, 2.0%; branch 1 at q = (0, 2/9, 1/7), ×4, 29 cm⁻¹, 5.8 km/s, 1.6 ps, 1.8%; branch 1 at q = (1/5, 1/9, 0), ×4, 21 cm⁻¹, 3.1 km/s, 2.1 ps, 1.0%; branch 1 at q = (0, 1/9, 0), ×2, 9 cm⁻¹, 1.7 km/s, 14 ps, 0.8%; branch 2 at q = (0, 1/9, 0), ×2, 19 cm⁻¹, 3.5 km/s, 3.2 ps, 0.8%; branch 1 at q = (1/5, 2/9, −2/7), ×4, 28 cm⁻¹, 4.8 km/s, 1.0 ps, 0.8%; branch 1 at q = (0, 1/3, 1/7), ×4, 35 cm⁻¹, 4.8 km/s, 0.90 ps, 0.7%. The modes nearest Γ also stand for the longer waves that the mesh misses, so their shares, and those of the lowest frequencies, depend on the mesh. The four-phonon rates are sampled at random, so the lifetime and share of a mode that is scattered mostly that way can be far off.", "It would be 87% higher without four-phonon scattering, the same with one isotope of each element, and the same by relaxation times, which treat every collision as resisting the flow. The rise without four-phonon scattering is more than those collisions' share suggests, partly since it rests on modes with little other scattering, which are sampled coarsely. Tunnelling between modes gives 56% of it, or 0.53 W/(m K), which is left out of the shares of the heat above. In grains of 100 nm, whose walls scatter every phonon, it is 0.95 W/(m K), or 99% as much. That includes 0.53 W/(m K) of tunnelling, which was calculated again with the walls' scattering added to the modes' widths. Of the heat in those grains, tunnelling aside, half is carried below 119 cm⁻¹ and nine tenths below 399, and the lowest three branches carry 21%. With tunnelling, the conductivity within such a grain is 1.04 W/(m K) along a, 0.72 along b and 1.11 along c. Tunnelling isn't calculated again for the mean values without four-phonon scattering and with one isotope of each element, but is held at 0.53 W/(m K).", "By the fitted force constants, the lowest optical mode at Γ is 29 cm⁻¹, with 100% of its kinetic energy on F (53% on F3 and 47% on F2); and the lowest mode of the waves that double the cell, at the zone-boundary point q = (1, 0, 0), is 24 cm⁻¹, moving the atoms mostly along c, with 41% of its kinetic energy on Sr, 37% on F (16% on F2 and 13% on F3) and 22% on Cr. Under 40 cm⁻¹ the fit can be off by tens of cm⁻¹, and can hide a weak instability. A mode can be low because its atoms are heavy, so these shares needn't show which atom is held most loosely.", "At 600 K its phonons are strongly damped. Heat then also shifts their frequencies, which is left out, and can change the value by a third or more.", "A separate calculation of its harmonic spectrum, by frozen waves, found no imaginary mode at its own wavevectors.", "The remaining notes are on the crystal's structure and ground state.", "The crystal lies 25 meV per atom above another structure of this formula, one built by analogy with a form of BaCrF₅, in space group P2_12_12_1.", "In rougher runs, whose k-points may differ, another magnetic order lies only 2.7 meV per Cr above the one that is given, and has a gap in r²SCAN+U that is about 0.4 eV narrower."]}, "run_times": {"this_property": ["Drawing of randomly displaced supercells: 2 s on 4 vCPUs (AMD EPYC).", "r²SCAN+U single point, 102 runs (spin-polarised): from 10 s (42 atoms, 9 k-points) to 36 s (70 atoms, 2×2×2 k-mesh) on 16 vCPUs (AMD EPYC), summing to 34 min.", "r²SCAN+U single point, 2 runs (42 atoms, 4 k-points, spin-polarised): 24 to 25 s each on 4 vCPUs (AMD EPYC).", "PBEsol+U single point (14 atoms, 48 k-points, spin-polarised): 13 s on 4 vCPUs (AMD EPYC).", "PBEsol+U single point (14 atoms, 196 k-points, spin-polarised): 18 s on 16 vCPUs (AMD EPYC).", "PBEsol+U relaxation (14 atoms, 48 k-points, spin-polarised, 5 steps): 14 s on 16 vCPUs (AMD EPYC).", "PBEsol+U single point with band energies, 3 runs (14 atoms, 196 k-points, spin-polarised): from 16 s (bands at 15 k-points) to 27 s (bands at 180 k-points) on 16 vCPUs (AMD EPYC), summing to 67 s.", "PBEsol+U DFPT permittivity and Born charges with their ground state (14 atoms, 75 k-points, further k-points of its own for the field's response, spin-polarised): 39 s on 16 vCPUs (AMD EPYC).", "phono3py and FourPhonon, phonon Boltzmann transport with three-phonon scattering and randomly sampled four-phonon processes, after a fit of force constants to given forces (14 atoms, 630 three-phonon q-points): 8.7 min on 16 vCPUs (AMD EPYC).", "Together these used 12 vCPU-hours."]}}